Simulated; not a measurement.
{"formula": "Fe2Ni7", "space_group": "P-31m", "property": "plasma frequency and Fermi velocity", "method": {"name": "r²SCAN", "program": "The DFT code and BoltzTraP2 26.3.1", "known_error": "In our tests on 28 metals, its plasma frequencies missed the measured ones by 13% in the median and were mostly too high, most of all in the magnets Fe and FeSn, at 1.7 and 2.6 times the measured."}, "notes": ["BoltzTraP2 interpolated the bands from 257 irreducible k-points. The sums over the Fermi surface are at 300 K, without spin–orbit coupling. The plasma frequency is Drude's, unscreened. All electrons are taken to have one mean free path λ, which isn't calculated. Correlations that make electrons heavier are left out.", "These are the figures of the magnetic order that is given, and can change much with that order.", "The remaining notes are on the crystal's structure and ground state.", "r²SCAN puts the magnetic metals Cr, Fe and Co too low in energy beside many of their compounds, so one that has been made can seem unstable, most of all where that element is among its competing phases.", "r²SCAN can give a metal moments that are too large, or that the real one lacks, and can choose the wrong order."], "structure": {"cell": {"a": 4.307, "c": 6.06}, "sites": [["Fe", "2c", "1/3", "2/3", 0], ["Ni", "1a", 0, 0, 0], ["Ni", "6k", 0.3368, 0, 0.332]], "relaxed_in": "r²SCAN", "starting_structure": "a calculated one from the Alexandria database"}, "values": {"plasma_frequency_eV": 5.95, "rms_fermi_velocity_1e5_m_per_s": 4.37, "resistivity_times_mean_free_path_1e-16_ohm_m2": 8.92, "lowest_plasma_frequency_eV": 5.73, "highest_plasma_frequency_eV": 6.06, "resistivity_times_mean_free_path_along_best_axis_1e-16_ohm_m2": 8.35, "resistivity_times_mean_free_path_along_worst_axis_1e-16_ohm_m2": 10.3, "spin_polarisation_of_current_percent": 76}, "ground_state": {"method": "r²SCAN", "program": "dft", "energy_above_hull_meV_per_atom": 79, "magnetic_order": "ferromagnetic"}, "notes_on_the_results": {"notes": ["The plasma frequency is 6.06 eV in the ab plane and 5.73 along c, with a root mean square of 5.95.", "The resistivity times λ is 8.35 × 10⁻¹⁶ Ω m² in the ab plane and 10.3 along c, with a harmonic mean of 8.92.", "The mean plasma frequency is 5.58 eV for the majority spin and 2.08 eV for the minority spin, which add in squares. In these sums the two spins have 0.14 and 0.63 states per eV and atom, with root-mean-square velocities of 9.57 and 1.69 × 10⁵ m/s. With one relaxation time, the current's spin polarisation is 76%, in favour of the majority spin."]}, "run_times": {"this_property": ["r²SCAN single point with band energies, 3 runs (9 atoms, 1,152 k-points, spin-polarised): from 16 s (bands at 110 k-points) to 25 s (bands at 257 k-points) on 16 vCPUs (AMD EPYC), summing to 63 s.", "BoltzTraP2, band interpolation and Boltzmann transport, 2 runs (9 atoms, 16 bands): 28 s (257 irreducible k-points) and 34 s (110 irreducible k-points) on 4 vCPUs (AMD EPYC).", "Together these used 21 vCPU-minutes."]}}